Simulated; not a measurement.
{"formula": "BiCu3O2(SeO3)2Cl", "space_group": "Pmmn", "property": "dielectric response", "method": {"name": "r²SCAN+rVV10 finite displacements for the vibrations and the Born charges, by forces and Berry phases, and HSE06 perturbation theory for the electronic permittivity, at 0 K, in its magnetic order", "program": "dft", "known_error": "In our tests of this method on magnetic insulators in which HSE06 gave a value, most of them with a U, the electronic permittivity was typically 5% from the measured one (12 crystals, whose mean errors reached 10%), and the static one typically 7% (15, many measured at room temperature, whose mean errors reached 21%), but no tested crystal was made of layers or chains."}, "notes": ["Perturbation theory here doesn't take r²SCAN with spin, so the electronic permittivity is HSE06's, on the same structure.", "The indices and the reflectance, at normal incidence, hold well below the gap and above the vibrations, and the polarisability is by Clausius and Mossotti's relation. A single permittivity is a mean over directions, and the single index and the reflectance follow from the mean electronic permittivity. The principal indices are listed lowest first, and the birefringence is their spread.", "Tensors have x along a and y in the plane of a and b, and a Born tensor is that of the atom at its site's listed position, with a row for each direction of the field. An element's sites are numbered in the structure's order.", "The listed frequencies are harmonic, at Γ and transverse, with each degenerate set given once. Stability away from Γ wasn't calculated.", "The values leave out spin–orbit coupling.", "The remaining notes are on the crystal's structure and ground state.", "Without a U, the gap in r²SCAN+rVV10 of a compound with moments on an open d shell can be several times too narrow.", "r²SCAN+rVV10 can choose the wrong magnetic order, or give one to a crystal that really has none."], "caution": "Some of these results are doubtful; see the notes after them.", "structure": {"origin_choice": 2, "cell": {"a": 6.296, "b": 9.625, "c": 7.19}, "sites": [["Bi", "2a", 0.25, 0.25, 0.2478], ["Cu", "2a", 0.25, 0.25, 0.7928], ["Cu", "4c", 0, 0, 0], ["Se", "4e", 0.25, 0.5565, 0.6053], ["Cl", "2b", 0.25, 0.75, 0.1437], ["O", "4e", 0.25, 0.1134, 0.9901], ["O", "4e", 0.25, 0.1184, 0.5863], ["O", "8g", 0.0391, 0.5823, 0.7521]], "relaxed_in": "r²SCAN+rVV10", "starting_structure": "a measured one from the Crystallography Open Database"}, "values": {"static_permittivity": null, "electronic_permittivity": 3.97, "ionic_permittivity": null, "refractive_index": 1.99, "principal_refractive_indices": [1.934, 2.021, 2.023], "birefringence": 0.09, "reflectance_below_the_gap": 0.11, "electronic_polarisability_Å3_per_formula_unit": 25.9, "static_permittivity_tensor": null, "electronic_permittivity_tensor": [[4.09, 0, 0], [0, 4.08, 0], [0, 0, 3.74]], "born_charges_e": [{"site": "Bi", "mean": 4.95, "tensor": [[4.91, 0, 0], [0, 5.39, 0], [0, 0, 4.56]]}, {"site": "Cu1", "mean": 1.76, "tensor": [[1.31, 0, 0], [0, 2.15, 0], [0, 0, 1.84]]}, {"site": "Cu2", "mean": 1.77, "tensor": [[1.94, 0.21, -0.24], [0.39, 1.8, 0.1], [0.09, 0.31, 1.58]]}, {"site": "Se", "mean": 2.77, "tensor": [[3.78, 0, 0], [0, 2.6, 1.22], [0, 1.13, 1.93]]}, {"site": "Cl", "mean": -1.49, "tensor": [[-1.73, 0, 0], [0, -1.67, 0], [0, 0, -1.08]]}, {"site": "O1", "mean": -1.71, "tensor": [[-1.63, 0, 0], [0, -1.9, -0.44], [0, -0.4, -1.59]]}, {"site": "O2", "mean": -1.78, "tensor": [[-0.98, 0, 0], [0, -2.77, -0.1], [0, 0.76, -1.57]]}, {"site": "O3", "mean": -1.84, "tensor": [[-2.68, 0.58, 1.17], [0.99, -1.33, -0.48], [0.41, -0.07, -1.5]]}], "infrared_active_frequencies_cm-1": [15, 31, 59, 71, 89, 94, 109, 110, 132, 134, 140, 159, 163, 186, 189, 196, 203, 250, 274, 294, 294, 309, 320, 329, 405, 419, 435, 457, 512, 513, 536, 540, 557, 594, 670, 696, 776, 802, 835], "permittivity_that_each_adds": null, "other_optical_frequencies_cm-1": [16, 35, 38, 56, 74, 75, 76, 83, 94, 102, 117, 123, 131, 134, 146, 151, 164, 175, 175, 195, 222, 230, 282, 296, 297, 314, 316, 365, 381, 397, 399, 428, 434, 455, 482, 487, 499, 533, 534, 542, 570, 683, 694, 708, 708, 751, 799, 828], "highest_polar_longitudinal_frequency_cm-1": 835}, "ground_state": {"method": "r²SCAN+rVV10", "program": "dft", "energy_above_hull_meV_per_atom": 0, "magnetic_order": "ferromagnetic", "kind_of_order_is_decided_in_this_method": false}, "notes_on_the_results": {"notes": ["Light that passes straight through the layers has indices of 2.021 and 2.023, which differ by 0.003.", "The static permittivity is too unsure to count as a result. A polar vibration, at 15 cm⁻¹, is too near zero to tell whether the crystal would distort, since for such a vibration a real frequency under 21 cm⁻¹ can't be told from an imaginary one. As calculated, the static permittivity would be 140 along a, 43.3 along b and 8.63 along c, with a mean of 64.1. The polar vibrations' mean frequency, weighted by what each adds and taken over inverse squares, is only roughly 17 cm⁻¹.", "The lowest optical vibration's kinetic energy is 74% Cl and 25% Cu, and the highest one's 89% O and 11% Se.", "Where the gap without exact exchange is narrow or closed, as it is here, HSE06's electronic permittivity can be far off.", "The structure's symmetry forbids piezoelectricity.", "For comparison, the crystal was relaxed again and calculated wholly in PBEsol, with a U of 7 eV on Cu, without dispersion forces. Its volume there is 1.6% larger. Its gap on the k-mesh is then 1.41 eV. That gives a mean electronic permittivity of 4.87 and no firm static one, with the lowest vibration at 69i cm⁻¹. That relaxation, and any run in PBEsol with phonons or Berry phases, count in this record's times, but not in its values.", "The remaining notes are on the crystal's structure and ground state.", "The magnetic order is undecided, since the lowest states are too close to rank with confidence.", "The gap depends on the order: in r²SCAN+rVV10 and on the same k-points, another state, with opposed spins and no net moment, has a gap that is 0.07 eV wider."]}, "run_times": {"this_property": ["r²SCAN+rVV10 finite-difference Γ-point phonons with their ground state, 2 runs (30 atoms, spin-polarised): 62 min (72 k-points) and 2.8 h (224 k-points) on 16 vCPUs (Intel Xeon).", "r²SCAN+rVV10 single point with Berry-phase polarisation, 31 runs (30 atoms, 144 k-points, spin-polarised): 2.8 to 16 min each on 16 vCPUs, summing to 3.7 h.", "HSE06 single point (30 atoms, 24 k-points, spin-polarised): 71 s on 16 vCPUs (AMD EPYC).", "HSE06 DFPT permittivity and Born charges with their ground state (30 atoms, 24 k-points, spin-polarised): 53 min on 32 vCPUs (AMD EPYC).", "PBEsol+U single point, 2 runs (30 atoms, 24 k-points, spin-polarised): 37 to 55 s each on 4 vCPUs.", "PBEsol+U search for the lowest filling of the orbitals (30 atoms, 8 k-points, spin-polarised, light settings): 2.1 min on 4 vCPUs (AMD EPYC).", "PBEsol+U relaxation, 2 runs (30 atoms, spin-polarised): 17 s (90 k-points, 2 steps) and 27 s (24 k-points, 8 steps) on 16 vCPUs.", "PBEsol+U single point with band energies, 3 runs (30 atoms, 90 k-points, spin-polarised): from 18 s (bands at 8 k-points) to 28 s (bands at 58 k-points) on 16 vCPUs, summing to 72 s.", "PBEsol+U DFPT Γ-point phonons, permittivity and Born charges with their ground state (30 atoms, 36 k-points, 144-point k-mesh for the field's response in a reduced basis, spin-polarised): 37 min on 16 vCPUs (AMD EPYC).", "Together these used 160 vCPU-hours."]}}